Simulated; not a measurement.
{"formula": "NbO2", "space_group": "I4_1/a", "property": "a calculation that gave no result", "of": {"calculation": "the electrons' response", "settings": {"functional": "hse06"}}, "method": {"name": "the electrons' response in HSE06, for the crystal as relaxed in r²SCAN", "program": "dft"}, "structure": {"origin_choice": 2, "cell": {"a": 13.728, "c": 5.99}, "sites": [["Nb", "16f", 0.1139, 0.1244, 0.4736], ["Nb", "16f", 0.1251, 0.3845, 0.2206], ["O", "16f", 0.0127, 0.3742, 0.9897], ["O", "16f", 0.0259, 0.3757, 0.5032], ["O", "16f", 0.1251, 0.0129, 0.2572], ["O", "16f", 0.125, 0.0238, 0.7486]], "relaxed_in": "r²SCAN", "starting_structure": "a measured one from the Crystallography Open Database"}, "ground_state": {"method": "r²SCAN", "program": "dft", "energy_above_hull_meV_per_atom": 0, "magnetic_order": "none"}, "notes_on_the_results": {"notes": ["It was stopped before it finished.", "The remaining notes are on the crystal's structure and ground state.", "At its size, the gap in r²SCAN is typically 20 to 40% too narrow, by our tests, and can be under half the real one."]}, "run_times": {"this_calculation": ["HSE06 single point (48 atoms, 24 k-points): 4.5 min on 16 vCPUs (AMD EPYC).", "HSE06 DFPT permittivity and Born charges with their ground state, unfinished (48 atoms, 24 k-points): 7.8 h on 16 vCPUs (AMD EPYC).", "Together these used 125 vCPU-hours."]}}